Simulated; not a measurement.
{"formula": "KMgNpCl6", "space_group": "P-31c", "property": "electric field gradients and quadrupole couplings", "method": {"name": "r²SCAN+U (U = 1 eV on Np)", "program": "dft", "known_error": "In our tests on 74 crystals, none a known magnet or with a U, 83 quadrupole couplings lay typically 10% from the measured ones, but small ones can be far off, and in four salts with nearly degenerate d orbitals Fe's Mössbauer splittings were mostly 1.6 to 3 times too large."}, "notes": ["The gradients are for atoms at rest. Vzz is the tensor's principal value of largest size. A coupling is the size of eQVzz/h, for the isotope's tabulated quadrupole moment Q (Stone, IAEA, INDC(NDS)-0833, 2021).", "Spin–orbit coupling is left out, which can move the gradients at and beside Np. In our tests it moved some heavy elements' by next to nothing, and Bi's in Bi₂Se₃ by over half.", "The gradients are those of the magnetic state, whose order, uneven filling of the orbitals or slight distortion can give a site a gradient or an asymmetry that the structure's symmetry forbids. Where it makes a site's atoms differ, the largest is given. An NQR line leaves out the hyperfine field of that order, which would split it.", "The remaining notes are on the crystal's structure and ground state.", "The ground state's moments on neptunium are the spins alone, without the orbital moments that spin–orbit coupling brings. The real moments on neptunium, and their order, may be quite different, or they may vanish.", "With spin–orbit coupling a gap in r²SCAN+U is usually too narrow, so it needn't be nearer the real one than the gap without.", "r²SCAN+U can choose the wrong magnetic order, or give one to a crystal that really has none."], "caution": "The crystal's structure or ground state is in some doubt; see the notes after the results.", "values": {"sites": {"K": {"Vzz_1e21_V_per_m2": -0.29, "asymmetry": 0.0, "isotope": "39K", "quadrupole_coupling_size_MHz": 0.417, "highest_NQR_line_MHz": 0.208}, "Mg": {"Vzz_1e21_V_per_m2": -0.029, "asymmetry": 0.0, "isotope": "25Mg", "quadrupole_coupling_size_MHz": 0.138, "highest_NQR_line_MHz": 0.041}, "Np": {"Vzz_1e21_V_per_m2": null}, "Cl": {"Vzz_1e21_V_per_m2": -4.18, "asymmetry": 0.46, "Vzz_axis": "at 89° to its shortest bond (to Mg)", "isotope": "35Cl", "quadrupole_coupling_size_MHz": 8.26, "highest_NQR_line_MHz": 4.27}}}, "structure": {"cell": {"a": 6.927, "c": 13.251}, "sites": [["K", "2b", 0, 0, 0], ["Mg", "2c", "1/3", "2/3", 0.25], ["Np", "2d", "2/3", "1/3", 0.25], ["Cl", "12i", 0.027, 0.3794, 0.1406]], "relaxed_in": "r²SCAN+U (U = 1 eV on Np)", "starting_structure": "a calculated one from the Alexandria database"}, "ground_state": {"method": "r²SCAN+U", "program": "dft", "energy_above_hull_meV_per_atom": 45, "magnetic_order": "ferromagnetic", "kind_of_order_is_decided_in_this_method": false}, "notes_on_the_results": {"notes": ["In 10²¹ V/m², Vzz comes out as +18.9 (asymmetry 0.00) at Np. That isn't given as a value, since the f shell may be partly filled, and this calculation can't be relied on for which of its orbitals are filled.", "By Löwdin's projections, Cl's p orbital along the axis of Vzz holds 1.91 electrons, and the two across it 1.85 each on average. These counts move charge from anions to cations, so they compare only between sites with like neighbours, and to about 0.03 electron. In our tests an imbalance of under 0.2 electron followed the gradient poorly.", "The remaining notes are on the crystal's structure and ground state.", "The magnetic order is undecided, since the lowest states are too close to rank with confidence.", "The electrons with a U may settle in several states, and this is the lowest that a search found in this cell."]}, "run_times": {"this_property": ["r²SCAN+U single point with electric field gradients (18 atoms, 75 k-points, spin-polarised): 32 s on 16 vCPUs (Intel Xeon).", "r²SCAN+U single point (18 atoms, 75 k-points, spin-polarised): 32 s on 16 vCPUs (Intel Xeon).", "Together these used 17 vCPU-minutes."]}}